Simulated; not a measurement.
{"formula": "Ca6Ir2Ag", "space_group": "Immm", "property": "Bader charges", "method": {"name": "r²SCAN, with Bader's analysis of the density", "program": "our DFT code", "known_error": "In our tests on over 100 crystals, our DFT code's and VASP's mean charges of an element differed by 0.01 e in the median, and by about 0.3 e at most, in perchlorates, where our DFT code's match a calculation with all the electrons."}, "notes": ["Sites are numbered by element in the order of the structure's list, and are given only where an element's atoms differ by 0.05 e or more.", "A Bader charge is not an oxidation state: in a salt it's usually smaller, and in an alloy it also counts how the atoms share the space.", "Our own script averages the atoms' charges, and gives any maximum of the density on a bond between two like atoms of a non-metal or metalloid to those atoms.", "Electrons between the atoms, as in an electride, count as an atom's unless the density has a maximum there.", "The values leave out spin–orbit coupling."], "values": {"mean_charges_e": {"Ca": 1.18, "Ir": -2.63, "Ag": -1.81}, "charges_of_unlike_sites_e": {"Ca1": 1.19, "Ca2": 1.11, "Ca3": 1.24, "Ir1": -2.68, "Ir2": -2.58, "Ag1": -1.14, "Ag2": -2.49}, "mean_basin_volumes_Å3": {"Ca": 18.0, "Ir": 45.7, "Ag": 49.6}}, "structure": {"cell": {"a": 9.592, "b": 9.629, "c": 10.792}, "sites": [["Ca", "8l", 0, 0.1724, 0.1585], ["Ca", "8m", 0.297, 0, 0.2466], ["Ca", "8n", 0.3217, 0.2841, 0], ["Ir", "4e", 0.1981, 0, 0], ["Ir", "4i", 0, 0, 0.3803], ["Ag", "2b", 0, 0.5, 0.5], ["Ag", "2d", 0.5, 0, 0.5]], "relaxed_in": "r²SCAN", "starting_structure": "a calculated one from the Alexandria database"}, "ground_state": {"method": "r²SCAN", "program": "our DFT code", "energy_above_hull_meV_per_atom": 24, "magnetic_order": "none"}, "run_times": {"this_property": ["Our DFT code, r²SCAN single point with Bader charges (18 atoms, 192 k-points): 25 s on 16 vCPUs (AMD EPYC)."]}}